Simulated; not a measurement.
{"formula": "SrZrO2S", "space_group": "P4mm", "property": "relaxed structure and formation energy", "method": {"name": "r²SCAN", "program": "dft", "known_error": "On oxides and halides in our tests, it missed measured formation enthalpies by 0.07 eV per atom and volumes by 1% on average. Its competing phases and elements may have used any of our builds. Put on one zero, their energies agreed within 0.13 meV per atom in nine of ten, but about one magnetic run in fifty ended in another state."}, "notes": ["A learned potential took the relaxation's first steps, and DFT finished it. No distortion of lower symmetry was looked for, except any that an order of spins or orbitals brings, so the crystal may be unstable against one.", "The hull is built from a list of measured and predicted phases of these elements, in the same method. Most of those were relaxed by a learned potential and then loosely by DFT, which in a few left the potential's cell as it was.", "In our tests the cohesive energies of 22 transition metals missed by 0.4 eV per atom on average, and a compound carries its elements' errors in proportion.", "Our list of phases has no other structure of this formula, so none was compared.", "The gap in r²SCAN is typically 20 to 30% too narrow, by our tests."], "structure": {"cell": {"a": 3.989, "c": 5.814}, "sites": [["Sr", "1a", 0, 0, 0], ["Zr", "1b", 0.5, 0.5, 0.3731], ["O", "2c", 0.5, 0, 0.2762], ["S", "1b", 0.5, 0.5, 0.796]], "relaxed_in": "r²SCAN", "before_relaxation": {"source": "a calculated one from the Alexandria database", "space_group": "P4mm", "cell": {"a": 4.025, "c": 5.868}, "sites": [["Sr", "1a", 0, 0, 0], ["Zr", "1b", 0.5, 0.5, 0.3742], ["O", "2c", 0.5, 0, 0.2746], ["S", "1b", 0.5, 0.5, 0.7939]]}}, "values": {"formation_energy_eV_per_atom": -3.128, "energy_above_hull_meV_per_atom": 103, "cohesive_energy_eV_per_atom": 6.35, "band_gap_eV": 3.49, "gap_is_direct": false, "least_direct_gap_eV": 3.85, "density_g_per_cm3": 4.36, "volume_Å3_per_atom": 18.5, "magnetic_order": "none", "dimensions_of_bonding": 3, "is_polar": true, "nearest_neighbours_Å": {"Zr–O": 2.07, "Zr–S": 2.46, "Sr–O": 2.56}, "neighbours": {"Sr": "4 O at 2.56 Å and 4 S at 3.06 Å", "Zr": "4 O at 2.07 Å and 1 S at 2.46 Å [ZrO₄S square pyramid]", "O": "2 Zr at 2.07 Å (148° apart) and 2 Sr at 2.56 Å", "S": "1 Zr at 2.46 Å and 4 Sr at 3.06 Å"}, "shortest_distances_of_other_pairs_Å": {"Sr–Zr": 3.56, "Sr–Sr": 3.99, "Zr–Zr": 3.99}, "lowest_mixture_of_other_formulas": [{"formula": "ZrO2", "space_group": "P2_1/c", "share_of_atoms": 0.6, "formation_energy_eV_per_atom": -3.742, "structure_is_from": "the Materials Project"}, {"formula": "SrS", "space_group": "Fm-3m", "share_of_atoms": 0.4, "formation_energy_eV_per_atom": -2.464, "structure_is_from": "the Materials Project"}], "energy_above_that_mixture_meV_per_atom": 103}, "notes_on_the_results": {"notes": ["Through its 4 O and 4 S, Sr shares faces with 4 Sr, edges with 4 Zr, and corners with 4 Sr and 4 Zr. Through its 4 O and 1 S, Zr shares edges with 4 Sr, and corners with 4 Sr and 4 Zr (Zr–O–Zr 148°).", "The formation energy is relative to fcc Sr (ferromagnetic in r²SCAN, unlike the real metal; the moments lower that metal by about 8 meV per Sr atom), ω-Zr (lower in r²SCAN than its usual form), O₂ molecules and orthorhombic S₈.", "No moments survive from a start with parallel spins.", "The band gap is indirect, from Z to a point near k = (0.38, 0.38, 0). The least direct gap lies at Z. Here k is in the reciprocal axes of the conventional cell."]}, "run_times": {"relaxation_and_ground_state": ["The learned potential PET-MAD, first guess at the structure, which DFT may not use (5 atoms): 10 s on 4 vCPUs (Intel Xeon).", "r²SCAN single point, 2 runs (5 atoms): 6 s (96 k-points, spin-polarised) and 8 s (392 k-points) on 4 vCPUs (AMD EPYC).", "r²SCAN relaxation (5 atoms, 96 k-points, 6 steps): 8 s on 4 vCPUs (AMD EPYC).", "r²SCAN single point with band energies, 4 runs (5 atoms, 96 k-points): from 5 s (bands at 13 k-points) to 8 s (bands at 73 k-points) on 4 vCPUs (AMD EPYC), summing to 25 s.", "Together these used 3.8 vCPU-minutes."]}}